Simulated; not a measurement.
{"formula": "YIr2GeSi", "space_group": "P4/nmm", "property": "electric field gradients and quadrupole couplings", "method": {"name": "r²SCAN", "program": "dft", "known_error": "These runs use's own PAW data, which differ from the ground state's."}, "notes": ["The gradients are for atoms at rest. Vzz is the tensor's principal value of largest size. A coupling is the size of eQVzz/h, for the isotope's tabulated quadrupole moment Q (Stone, IAEA, INDC(NDS)-0833, 2021). A site's number counts its element's sites in the structure's order.", "Spin–orbit coupling is left out, which can move the gradients at and beside Ir. In our tests it moved some heavy elements' by next to nothing, and Bi's in Bi₂Se₃ by over half."], "caution": "Some of these results are doubtful; see the notes after them.", "structure": {"origin_choice": 2, "cell": {"a": 4.146, "c": 9.936}, "sites": [["Y", "2c", 0.25, 0.25, 0.2507], ["Ir", "2a", 0.75, 0.25, 0], ["Ir", "2c", 0.25, 0.25, 0.6378], ["Ge", "2b", 0.75, 0.25, 0.5], ["Si", "2c", 0.25, 0.25, 0.8725]], "relaxed_in": "r²SCAN", "starting_structure": "a calculated one from the Open Quantum Materials Database"}, "values": {"sites": {"Y": {"Vzz_1e21_V_per_m2": 4.59, "asymmetry": 0.0}, "Ir1": {"Vzz_1e21_V_per_m2": 10.6, "asymmetry": 0.0, "Vzz_axis": "along c", "isotope": "191Ir", "quadrupole_coupling_size_MHz": 209, "highest_NQR_line_MHz": 104}, "Ir2": {"Vzz_1e21_V_per_m2": -6.22, "asymmetry": 0.0, "Vzz_axis": "along c (towards a neighbouring Si)", "isotope": "191Ir", "quadrupole_coupling_size_MHz": 123, "highest_NQR_line_MHz": 61.4}, "Ge": {"Vzz_1e21_V_per_m2": -4.91, "asymmetry": 0.0, "isotope": "73Ge", "quadrupole_coupling_size_MHz": 23.3, "highest_NQR_line_MHz": 3.88}, "Si": {"Vzz_1e21_V_per_m2": -2.61, "asymmetry": 0.0}}}, "ground_state": {"method": "r²SCAN", "program": "dft", "energy_above_hull_meV_per_atom": 0, "magnetic_order": "none"}, "notes_on_the_results": {"notes": ["By Löwdin's projections in the DFT code, Ir1's d orbitals hold 8.11 electrons, and dxy + dx²−y² − (dxz + dyz)/2 − dz² is −0.22, with z along the axis of Vzz; Ir2's d orbitals hold 8.15 electrons, and dxy + dx²−y² − (dxz + dyz)/2 − dz² is −0.03, with z along the axis of Vzz. These counts move charge from anions to cations, so they compare only between sites with like neighbours, and to about 0.03 electron. A positive imbalance makes Vzz more positive, but uneven p orbitals, which aren't counted, often outweigh it.", "The gradient at Ir1 and Ir2 is less sure than the known error says.", "At Y, Ge and Si, a coarser mesh of k-points may change the gradient by up to a quarter, or by 0.04 × 10²¹ V/m² where it is small."]}, "run_times": {"this_property": ["r²SCAN single point with electric field gradients (10 atoms, 2,352 k-points): 2.1 min on 4 vCPUs (Intel Xeon).", "r²SCAN single point with electric field gradients on a coarser k-mesh as a check (10 atoms, 1,152 k-points): 29 s on 4 vCPUs (Intel Xeon).", "r²SCAN single point (10 atoms, 576 k-points): 30 s on 4 vCPUs (AMD EPYC).", "Together these used 13 vCPU-minutes."]}}